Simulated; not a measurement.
{"formula": "KSn", "space_group": "I4_1/acd", "property": "electric field gradients and quadrupole couplings", "method": {"name": "r²SCAN", "program": "dft", "known_error": "In our tests on 74 crystals, 83 quadrupole couplings of various elements lay typically 10% from the measured ones, and within 25% four times in five, though small ones can be far off."}, "notes": ["The gradients are for atoms at rest. Vzz is the tensor's principal value of largest size. A coupling is the size of eQVzz/h, for the isotope's tabulated quadrupole moment Q (Stone, IAEA, INDC(NDS)-0833, 2021). A site's number counts its element's sites in the structure's order.", "Spin–orbit coupling is left out, which can move the gradients at and beside Sn. In our tests it moved some heavy elements' by next to nothing, and Bi's in Bi₂Se₃ by over half."], "structure": {"origin_choice": 2, "cell": {"a": 11.439, "c": 18.75}, "sites": [["K", "16e", 0.1367, 0, 0.25], ["K", "16f", 0.123, 0.373, 0.125], ["Sn", "32g", 0.0656, 0.1381, 0.4307]], "relaxed_in": "r²SCAN", "starting_structure": "a measured one from the Crystallography Open Database"}, "values": {"sites": {"K1": {"Vzz_1e21_V_per_m2": -1.55, "asymmetry": 0.74, "Vzz_axis": "towards a neighbouring Sn", "isotope": "39K", "quadrupole_coupling_size_MHz": 2.26, "highest_NQR_line_MHz": 1.23}, "K2": {"Vzz_1e21_V_per_m2": 2.23, "asymmetry": 0.39, "Vzz_axis": "at right angles to c (towards a neighbouring K)", "isotope": "39K", "quadrupole_coupling_size_MHz": 3.26, "highest_NQR_line_MHz": 1.67}, "Sn": {"Vzz_1e21_V_per_m2": -5.48, "asymmetry": 0.72}}}, "ground_state": {"method": "r²SCAN", "program": "dft", "energy_above_hull_meV_per_atom": 0, "magnetic_order": "none"}, "notes_on_the_results": {"notes": ["The remaining notes are on the crystal's structure and ground state.", "At its size, the gap in r²SCAN is typically 20 to 40% too narrow, by our tests, and can be under half the real one."]}, "run_times": {"this_property": ["r²SCAN single point with electric field gradients (32 atoms, 32 k-points): 15 s on 16 vCPUs (AMD EPYC)."]}}